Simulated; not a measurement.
{"formula": "BaGe4O9", "space_group": "P321", "property": "Pockels effect", "method": {"name": "r²SCAN perturbation theory for χ⁽²⁾, the Raman tensors, the Born charges and the vibrations at Γ, in a clamped cell at 0 K and at low optical frequency", "program": "The DFT code, with our own scripts for combining those by Veithen, Gonze and Ghosez's formula", "known_error": "In our tests on ten bulk crystals with gaps over 1.5 eV in r²SCAN, a main entry was typically 16% from the measured one and 0.6 to 1.3 times it, but three or four times off against films of AlN and GaN, and other entries were rougher."}, "notes": ["r is in Voigt's notation, with x along a and z along c. Symmetry gives the entries that aren't listed, and all change sign in the inverted crystal.", "Each largest value is over all polarisations of the light and directions of the field. The field's sense, which isn't given, is the one that makes r positive, and its parts' signs follow that.", "A field E changes the refractive index n by −n³rE/2.", "The remaining notes are on the crystal's structure and ground state.", "The gap in r²SCAN is typically 20 to 30% too narrow, by our tests."], "structure": {"cell": {"a": 11.649, "c": 4.755}, "sites": [["Ba", "3e", 0.332, 0, 0], ["Ge", "1a", 0, 0, 0], ["Ge", "2d", "1/3", "2/3", 0.1011], ["Ge", "3f", 0.821, 0, 0.5], ["Ge", "6g", 0.1498, 0.6625, 0.5916], ["O", "3f", 0.5179, 0, 0.5], ["O", "6g", 0.0636, 0.1519, 0.2352], ["O", "6g", 0.1115, 0.7868, 0.6916], ["O", "6g", 0.182, 0.5885, 0.8753], ["O", "6g", 0.2501, 0.5137, 0.3256]], "relaxed_in": "r²SCAN", "starting_structure": "a calculated one from the Materials Project"}, "values": {"largest_r_pm_per_V": 0.56, "largest_n3r_pm_per_V": 3.26, "largest_n3r_over_the_permittivity_along_the_field_pm_per_V": 0.33, "of_the_largest_r": {"light_polarised": "at θ = 62° from z and φ = 30° from x", "field": "along b", "electrons_part_pm_per_V": 0.08, "ions_part_pm_per_V": 0.47, "clamped_permittivity_along_the_field": 9.79, "vibrations_that_give_most": [{"frequency_cm-1": 107, "part_pm_per_V": 0.37, "kinetic_energy": "60% on Ba, 25% on Ge and 15% on O"}, {"frequency_cm-1": 559, "part_pm_per_V": 0.22, "kinetic_energy": "68% on O and 32% on Ge"}]}, "r_pm_per_V": {"r11": 0.4, "r41": 0.29}, "electrons_parts_pm_per_V": {"r11": 0.11, "r41": 0.0}, "ions_parts_pm_per_V": {"r11": 0.29, "r41": 0.29}, "refractive_indices_for_light_polarised": {"across c": 1.807, "along c": 1.786}}, "measured": ["Measured: refractive index 1.797 (at 589 nm, in the basal plane, polarizing microscope).", "Measured: refractive index 1.783 (at 589 nm, along c, polarizing microscope)."], "ground_state": {"method": "r²SCAN", "program": "dft", "energy_above_hull_meV_per_atom": 0, "magnetic_order": "none"}, "notes_on_the_results": {"notes": ["The electrons' response keeps r²SCAN's own gap, which is about 4.0 eV on its k-mesh, though a mesh can miss the band edges. The cell is clamped, as above its acoustic resonances, so the part that a piezoelectric strain adds is left out.", "The product n³r is largest for about the same light and field as r.", "The ratio of n³r to the clamped permittivity along the field is largest for about the same light and field as r.", "The remaining notes are on the crystal's structure and ground state.", "The crystal's relaxation began in space group P3 with 42 atoms in the primitive cell, and ended within 0.03 Å of the higher symmetry of space group P321."]}, "run_times": {"this_property": ["r²SCAN DFPT Raman tensors and χ⁽²⁾ with their ground state (42 atoms, 6 k-points, 54-point k-mesh for the density and further k-points of its own for the field's response): 6.2 min on 16 vCPUs (AMD EPYC).", "r²SCAN DFPT Γ-point phonons, permittivity and Born charges with their ground state (42 atoms, 20 k-points, further k-points of its own for the field's response): 5.1 min on 16 vCPUs (AMD EPYC).", "Together these used 3.0 vCPU-hours."]}}